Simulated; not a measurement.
{"material": "amorphous SiO₂ on Si₃Ge", "family": "amorphous insulators on silicon, germanium and other cubic channels", "design": {"channel": "Si3Ge", "host": "Si", "guest": null, "share": 0.4, "nitrogen": 0}, "what": "band alignment of amorphous SiO₂ and Si₃Ge(001), as the mean of 10 stacks", "method": "A stack is periodic, with two abrupt interfaces on Si₃Ge(001), and has no native oxide, interlayer, hydrogen or fixed charge. The insulator has just enough extra anions to take the electrons of the faces' cut bonds. The channel is an unstrained, ordered cell of eight atoms, and not a random alloy. The insulator was melted and quenched between the faces by the learned potential PET-MAD, with every mass set to 25 u, under restraints that keep the channel whole, its back bonds free of anions, the anions apart and the film unpolarised. Then r²SCAN relaxed it for up to about eight steps at one k-point, with the channel's inner planes held, and lined up the two sides by the potentials at their atoms. The insulator's edges are medians over 6 cells of the glass alone, which PET-MAD quenched and r²SCAN relaxed. They are from PBE0 with 1/ε∞ of exact exchange, in one snapshot of PET-MAD's zero-point and 300 K vibrations. The channel's edges are HSE06's at r²SCAN's lattice, with the valence edge raised as spin–orbit coupling raises r²SCAN's. The code is our DFT code, but for the channel's lattice and spin–orbit shift and the glass's ε∞, which are VASP's. The optical permittivity is from r²SCAN in VASP.", "check_against_measurements": {"summary": "This method failed its check, against internal photoemission from one group on 12 channels and photoemission from seven groups on silicon. Between channels, a change in the insulator's conduction edge over the channel's valence edge was 0.68 eV off (root mean square), where 0.5 was allowed and predicting no change gives 0.70. A change of insulator was 0.69 eV off for electrons, against 0.64, and 0.87 for holes, against 0.92. Without silica, both were about twice as far off as predicting no change. Against internal photoemission, the conduction edges of insulators other than silica lay 0.5 eV too low on silicon, on average, and 0.5 eV too high on germanium. Barriers for holes were 0.7 eV too high on average, and Al₂O₃'s and HfO₂'s on silicon 0.9 to 2.3 eV too high. Nine of the alloy channels weren't compared, SiGe among them. The channel's gap, which the barrier for electrons subtracts, is unchecked, as are the density, the permittivity and the bonds.", "properties": {}}, "caveats": ["The potential feels no long-range field, and it sets where the ions near the interface end up, and so the interface's dipole. Melting eight pairs again in r²SCAN moved their mean barriers by up to 0.7 eV, and the standard errors leave that out.", "A stack has a gap if r²SCAN gives it over 0.3 eV at its one k-point. The others are averaged in, and the mean is unsound if they are the majority.", "By our own rule, a cell is partly crystallised if its cations' strongest Bragg peak is over half a perfect crystal's. Glassy ones have 0.15 to 0.4 of it, and some lie between.", "The hybrid's gaps of these glasses can miss those of real films by about 2 eV either way. Silica's is 9.9 eV against a measured 8.9 (Afanas'ev and Stesmans, 2000)."], "against_photoemission": "This very pair wasn't compared. In the check's SiO₂ on Si, the insulator's conduction edge over the channel's valence edge is 0.11 eV below the median of 3 series of measurements (whose values span 0.2 eV), and the barrier for holes is 1.13 eV above the median of 5 series of measurements (whose values span 0.5 eV). This design may miss by another amount.", "percent_of_stacks_with_a_gap": 80.0, "channel_gap_ev": 0.915, "values": {"electron_barrier_ev": 3.341, "hole_barrier_ev": 5.574, "insulator_gap_ev": 9.83, "density_g_cm3": 2.308, "optical_permittivity": 2.179}, "standard_errors_of_sampling": {"electron_barrier_ev": 0.238, "hole_barrier_ev": 0.225, "insulator_gap_ev": 0.192, "density_g_cm3": 0.033, "optical_permittivity": 0.02}, "standard_deviation_between_stacks_ev": 0.62, "with_the_glass_edges_from": {"r2scan": {"electron_barrier_ev": 2.138, "hole_barrier_ev": 3.086}, "hse06": {"electron_barrier_ev": 2.368, "hole_barrier_ev": 3.976}, "dielectric_dependent_pbe0_at_rest": {"electron_barrier_ev": 3.459, "hole_barrier_ev": 5.831}}, "partly_crystallised_but_counted_with_the_rest": {"stacks": "0 of 10", "cells_of_the_glass": "0 of 6"}, "definitions": "The barrier for holes is the channel's valence edge less the insulator's, and that for electrons is the insulator's conduction edge less the channel's. By our own rule, the glass's valence edge passes over one filled level for every 20 anions, which in oxides usually puts it 0.2 to 0.7 eV under the highest, and with nitrogen can put it further. Its conduction edge passes over up to as many empty levels that are spread over fewer than ten atoms.", "run_times": ["r²SCAN and HSE06 on the channel's crystal in our DFT code (8 atoms): 120 s on 16 vCPUs (Intel Xeon).", "melt, quench and vibrations of the glass with PET-MAD, 6 runs (117 atoms): 2,438 to 2,602 s each on 4 vCPUs (AMD EPYC).", "r²SCAN relaxation of the glass in our DFT code, 6 runs (117 atoms): 114 to 294 s each on 16 vCPUs (AMD EPYC, Intel Xeon).", "levels of the glass in our DFT code, once with HSE06 and twice with dielectric-dependent PBE0, 6 runs (117 atoms): 205 to 374 s each on 16 vCPUs (AMD EPYC, Intel Xeon).", "melt and quench of the insulator on the channel with PET-MAD, 10 runs (236 atoms): 714 to 3,580 s each on 16 vCPUs (AMD EPYC, Intel Xeon).", "r²SCAN relaxation of the stack in our DFT code, 10 runs (236 atoms): 109 to 450 s each on 16 vCPUs (AMD EPYC, Intel Xeon)."]}